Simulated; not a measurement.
{"formula": "CaIrZnIn", "space_group": "C2/m", "property": "relaxed structure and formation energy", "method": {"name": "r²SCAN", "program": "our DFT code", "known_error": "On alloys and other crystals with few anions or none in our tests, it missed measured formation enthalpies by 0.05 eV per atom and volumes by 1.5% on average. Its competing phases and elements may have used any of our builds. Put on one zero, their energies agreed within 0.13 meV per atom in nine of ten, but about one magnetic run in fifty ended in another state."}, "notes": ["A learned potential took the relaxation's first steps, and DFT finished it. No distortion of lower symmetry was looked for, except any that an order of spins or orbitals brings, so the crystal may be unstable against one.", "The values with spin–orbit coupling rest on a further run, with no atom moved. All the others leave it out. In our tests on six compounds, our DFT code and VASP differed by 0.01 eV per atom on average in the coupling's effect on the formation energy.", "The hull is built from a list of measured and predicted phases of these elements, in the same method. Most of those were relaxed by a learned potential and then loosely by DFT, which in a few left the potential's cell as it was.", "In our tests the cohesive energies of 22 transition metals missed by 0.4 eV per atom on average, and a compound carries its elements' errors in proportion.", "The states at the Fermi level are averaged over about 0.1 eV.", "The formation energy is relative to fcc Ca, fcc Ir, hcp Zn and tetragonal In.", "Our list of phases has no other structure of this formula, so none was compared."], "values": {"formation_energy_eV_per_atom": -0.464, "energy_above_hull_meV_per_atom": 49, "cohesive_energy_eV_per_atom": 3.73, "band_gap_eV": 0.0, "states_at_fermi_level_per_eV_per_atom": 0.51, "unenhanced_sommerfeld_coefficient_mJ_per_K2_per_mol_of_atoms": 1.21, "density_g_per_cm3": 8.19, "volume_Å3_per_atom": 20.9, "magnetic_order": "none", "formation_energy_with_spin_orbit_eV_per_atom": -0.452, "band_gap_with_spin_orbit_eV": 0.0, "states_at_fermi_level_with_spin_orbit_per_eV_per_atom": 0.51, "dimensions_of_bonding": 3, "is_polar": false, "nearest_neighbours_Å": {"Ir–Zn": 2.55, "Ir–In": 2.74, "Ca–Ir": 2.97}, "neighbours": {"Ca": "3 Ir (1 at 2.97 and 2 at 3.11 Å), 5 Zn (1 at 3.10, 2 at 3.20 and 2 at 3.48 Å), 5 In (2 at 3.35, 2 at 3.44 and 1 at 3.52 Å) and 1 Ca at 3.73 Å", "Ir": "3 Zn at 2.55 Å, 3 In (2 at 2.74 and 1 at 2.78 Å) and 3 Ca (1 at 2.97 and 2 at 3.11 Å)", "Zn": "3 Ir at 2.55 Å, 2 Zn at 2.84 Å, 1 In at 2.98 Å and 5 Ca (1 at 3.10, 2 at 3.20 and 2 at 3.48 Å)", "In": "3 Ir (2 at 2.74 and 1 at 2.78 Å), 1 Zn at 2.98 Å, 3 In (1 at 3.14 and 2 at 3.16 Å) and 5 Ca (2 at 3.35, 2 at 3.44 and 1 at 3.52 Å)"}, "lowest_mixture_of_other_formulas": [{"formula": "CaIr2Zn3", "space_group": "P6/mmm", "share_of_atoms": 0.45, "formation_energy_eV_per_atom": -0.429, "structure_is_by_analogy": true}, {"formula": "CaIn2", "space_group": "P6_3/mmc", "share_of_atoms": 0.3, "formation_energy_eV_per_atom": -0.594, "structure_is_from": "the Materials Project"}, {"formula": "Ca2Ir3Zn", "space_group": "Pmna", "share_of_atoms": 0.15, "formation_energy_eV_per_atom": -0.571, "structure_is_from": "our own calculations"}, {"formula": "CaIrIn2", "space_group": "Pnma", "share_of_atoms": 0.1, "formation_energy_eV_per_atom": -0.56, "structure_is_from": "the Materials Project"}], "energy_above_that_mixture_meV_per_atom": 49}, "structure": {"cell": {"a": 10.542, "b": 4.178, "c": 7.592, "beta": 90.6}, "sites": [["Ca", "4i", 0.0635, 0, 0.2715], ["Ir", "4i", 0.2183, 0, 0.7383], ["Zn", "4i", 0.3315, 0, 0.4434], ["In", "4i", 0.3562, 0, 0.053]], "relaxed_in": "r²SCAN", "before_relaxation": {"source": "a calculated one from the Open Quantum Materials Database", "space_group": "C2/m", "cell": {"a": 10.501, "b": 4.264, "c": 7.52, "beta": 91.46}, "sites": [["Ca", "4i", 0.0687, 0, 0.271], ["Ir", "4i", 0.2151, 0, 0.7329], ["Zn", "4i", 0.3463, 0, 0.4465], ["In", "4i", 0.3569, 0, 0.0545]]}}, "notes_on_the_results": {"notes": ["No lower state came from starting with parallel or opposed spins."]}, "run_times": {"relaxation_and_ground_state": ["The learned potential PET-MAD, first guess at the structure, which DFT may not use (8 atoms): 13 s on 4 vCPUs (AMD EPYC).", "Our DFT code, r²SCAN single point, 5 runs (8 atoms): from 15 s (240 k-points, light settings) to 20 s (60 k-points, spin-polarised) on 4 vCPUs, summing to 85 s.", "Our DFT code, r²SCAN single point, 9 runs: from 6 s (8 atoms, 225 k-points, spin-polarised, light settings) to 20 s (16 atoms, 120 k-points, spin-polarised, light settings) on 16 vCPUs (AMD EPYC), summing to 1.9 min.", "Our DFT code, r²SCAN relaxation, 2 runs (8 atoms): 17 s (540 k-points, 5 steps) and 18 s (240 k-points, 7 steps) on 16 vCPUs (AMD EPYC).", "Our DFT code, r²SCAN single point with band energies (8 atoms, 288 k-points, bands at 377 k-points): 13 s on 16 vCPUs (AMD EPYC).", "Our DFT code, r²SCAN single point with density of states (8 atoms, 108 k-points, 864-point k-mesh for the density of states): 8 s on 16 vCPUs (AMD EPYC).", "Our DFT code, r²SCAN+SOC single point with density of states (8 atoms, 108 k-points, 864-point k-mesh for the density of states): 32 s on 16 vCPUs (AMD EPYC).", "Together these used 60 vCPU-minutes."]}}